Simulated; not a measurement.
{"property": "binding energies and charge levels of a defect pair", "host": "wurtzite GaN", "formula": "GaN", "space_group": "P6_3mc", "defect": "Zn on a site of Ga next to a vacancy of Ga", "symbol": "Zn_Ga–v_Ga", "method": "The defects' values and the gaps are calculated by DFT, and not measured. The main ones are the hybrid HSE06's, with r²SCAN's beside them where those were obtained. The program is the DFT code (and for some runs version 0.2.0), a plane-wave PAW code, at 420 eV, with one mean-value k-point in each supercell. In every functional the cell is held at r²SCAN's lattice, and the host's sites and the distances between them are r²SCAN's. At each charge r²SCAN relaxed many starts in the small cell (sites, bonds made or broken, spins and random moves), and the best of those in the main cell. HSE06 then relaxed the best few at the charges that might be stable, with further starts where a carrier might settle on one atom. Charged cells have Kumagai and Oba's correction (Phys. Rev. B 89, 195205), by our own code, with the static permittivity. Band edges are the perfect crystal's in the same functional, a hybrid's from a coarse mesh plus r²SCAN's change to a fine one, and they aren't shifted to the measured gap. As a check of the size, r²SCAN's lowest structures were relaxed again in the large cell. There is no spin–orbit coupling, dispersion term or vibrational energy. Each run's spin is collinear and fixed. Open shells with no net spin were tried only on dangling bonds in a covalent crystal, or where some moments had turned over by themselves. Holes on separate anions were mostly tried only with parallel spins, so their net spin is undecided.", "known_error": "Against 60 measured levels of pairs, most of them in Si and none a deep one in an oxide, this method's HSE06 missed by 0.09 eV on average and by at most 0.42, so close levels or spins may be in the wrong order, and 14 of the 60 came out metastable or at or beyond a band's edge. Against 18 measured binding energies HSE06 missed by 0.21 eV on average and by at most 0.74, nearly always binding too strongly. Other functionals' values weren't checked against measurements. Levels in wide-gap oxides and nitrides are probably less sure, since they move with the share of exact exchange. The large cell moved about 95% of r²SCAN's levels and bindings by 0.09 eV or less, though it tends to move a layered host's further. Searching 61 defects again, with three times the random moves, found a lower state in HSE06 for 5 of them, by 0.2 to 0.5 eV, and at 7 of 183 stable charges.", "definitions": "The two parts are nearest neighbours of their kinds of site, and an interstitial lies beside its partner or on an atom beside it. A binding energy is the separate parts' energy less the pair's, so it's positive where they attract. At a fixed charge the parts share it in the cheapest way that their counted states allow, which may leave a hole (h⁺) or an electron (e⁻) to the crystal. At a given Fermi level each has its own stable charge, and electrons come and go at that level. A neutral defect is the lowest of its neutral state and its charged ones with their carriers given to the crystal, at the band's edge or self-trapped. Each charge has the lowest sites, shape and spin that were found for it, so a level may join states on unlike sites. Levels are thermodynamic. Stable charges, structures and unlabelled values are HSE06's. A level at or just beyond an edge is of a localised state, and may lie inside the real gap, above all where HSE06's is too narrow. Another functional's values are for the same charges, from its own valence band, and may lie outside its own gap. They're left out where no such state was obtained in it, or its lowest isn't counted. A state isn't counted if a carrier has over 30% of its weight spread on the far half of the atoms, so shallow, hydrogen-like levels are missing, and such a donor or acceptor shows as charged across the gap. Nor is one in which the host breaks down at an extreme charge, by joining its anions with more holes than the parts bring or by further atoms leaving their sites, though most that have a milder charge's shape do count, as do most pairs with v_O at +2. Such states weren't searched in full. A state's energy is its cell's less the perfect cell's, with its electrons exchanged at the valence band's top and no reservoir for its atoms. Its nearest atoms are in Å from its middle. An atom's moment is the spin in its share of the cell, which can be a neighbour's dangling bond's. A small v is a vacancy.", "notes_with_values_in_HSE06_unless_they_name_another_method": ["Some of these results are doubtful; see the notes after them."], "band_gap_eV": {"HSE06": 3.2, "r2SCAN": 2.35}, "binding_energies": {"at_fixed_charge": [{"reaction": "Zn_Ga(0) + v_Ga(+1) → Zn_Ga–v_Ga(+1)", "binding_eV": {"HSE06": 1.6, "r2SCAN": 0.85, "r2SCAN_in_the_large_cell": 0.84}}, {"reaction": "Zn_Ga(-1) + v_Ga(+1) → Zn_Ga–v_Ga(0)", "binding_eV": {"HSE06": 0.84, "r2SCAN": 0.42, "r2SCAN_in_the_large_cell": 0.4}}, {"reaction": "Zn_Ga(-1) + v_Ga(0) → Zn_Ga–v_Ga(-1)", "binding_eV": {"HSE06": 0.09, "r2SCAN": 0.06, "r2SCAN_in_the_large_cell": 0.05}}, {"reaction": "Zn_Ga(-1) + v_Ga(-1) → Zn_Ga–v_Ga(-2)", "binding_eV": {"HSE06": -0.16, "r2SCAN": -0.2, "r2SCAN_in_the_large_cell": -0.18}}, {"reaction": "Zn_Ga(-1) + v_Ga(-2) → Zn_Ga–v_Ga(-3)", "binding_eV": {"HSE06": -0.53, "r2SCAN": -0.56, "r2SCAN_in_the_large_cell": -0.55}}, {"reaction": "Zn_Ga(-1) + v_Ga(-3) → Zn_Ga–v_Ga(-4)", "binding_eV": {"HSE06": -1.45, "r2SCAN": -1.44, "r2SCAN_in_the_large_cell": -1.41}}], "by_fermi_level_in_HSE06": [{"fermi_level": "the valence band's top", "reaction": "Zn_Ga(0) + v_Ga(+1) → Zn_Ga–v_Ga(+1)", "binding_eV": {"HSE06": 1.6}}, {"fermi_level": "mid-gap", "reaction": "Zn_Ga(-1) + v_Ga(-1) → Zn_Ga–v_Ga(-1) + e⁻", "binding_eV": {"HSE06": -0.09}}, {"fermi_level": "the conduction band's bottom", "reaction": "Zn_Ga(-1) + v_Ga(-3) → Zn_Ga–v_Ga(-4)", "binding_eV": {"HSE06": -1.45}}], "between_neutral_defects_in_HSE06": {"binding_eV": {"HSE06": 1.22}, "with_their_carriers_in_the_crystal": []}, "further_apart_in_r2SCAN": {"charge": -4, "about": "Some pairings beyond nearest neighbours, on the nearest pair's kinds of site, each relaxed once at its spin, with no search. A negative energy means that it's bound more strongly.", "pairings": [{"sites_apart_Å": 4.5, "energy_above_the_nearest_pair_eV": {"r2SCAN": -0.62}}, {"sites_apart_Å": 4.5, "energy_above_the_nearest_pair_eV": {"r2SCAN": -0.61}}, {"sites_apart_Å": 4.5, "energy_above_the_nearest_pair_eV": {"r2SCAN": -0.57}}, {"sites_apart_Å": 4.5, "energy_above_the_nearest_pair_eV": {"r2SCAN": -0.56}}]}}, "stable_charges_in_HSE06": [1, 0, -1, -2, -3, -4], "charge_transition_levels": [{"transition": "(+1/0)", "above_valence_band_eV": {"HSE06": 1.1, "r2SCAN": 0.63, "r2SCAN_in_the_large_cell": 0.63}, "below_conduction_band_in_HSE06_eV": 2.1}, {"transition": "(0/-1)", "above_valence_band_eV": {"HSE06": 1.46, "r2SCAN": 0.41, "r2SCAN_in_the_large_cell": 0.39}, "below_conduction_band_in_HSE06_eV": 1.73}, {"transition": "(-1/-2)", "above_valence_band_eV": {"HSE06": 1.67, "r2SCAN": 1.24, "r2SCAN_in_the_large_cell": 1.24}, "below_conduction_band_in_HSE06_eV": 1.53}, {"transition": "(-2/-3)", "above_valence_band_eV": {"HSE06": 2.2, "r2SCAN": 1.72, "r2SCAN_in_the_large_cell": 1.72}, "below_conduction_band_in_HSE06_eV": 1.0}, {"transition": "(-3/-4)", "above_valence_band_eV": {"HSE06": 3.14, "r2SCAN": 2.62, "r2SCAN_in_the_large_cell": 2.6}, "below_conduction_band_in_HSE06_eV": 0.06}], "parts_alone": {"Zn_Ga": {"stable_charges_in_HSE06": [0, -1], "charge_transition_levels": [{"transition": "(0/-1)", "above_valence_band_eV": {"HSE06": 0.34, "r2SCAN": 0.2, "r2SCAN_in_the_large_cell": 0.19}, "below_conduction_band_in_HSE06_eV": 2.86}]}, "v_Ga": {"stable_charges_in_HSE06": [1, 0, -1, -2, -3], "charge_transition_levels": [{"transition": "(+1/0)", "above_valence_band_eV": {"HSE06": 0.72, "r2SCAN": 0.04, "r2SCAN_in_the_large_cell": 0.04}, "below_conduction_band_in_HSE06_eV": 2.48}, {"transition": "(0/-1)", "above_valence_band_eV": {"HSE06": 1.42, "r2SCAN": 0.98, "r2SCAN_in_the_large_cell": 1.0}, "below_conduction_band_in_HSE06_eV": 1.78}, {"transition": "(-1/-2)", "above_valence_band_eV": {"HSE06": 1.83, "r2SCAN": 1.36, "r2SCAN_in_the_large_cell": 1.35}, "below_conduction_band_in_HSE06_eV": 1.37}, {"transition": "(-2/-3)", "above_valence_band_eV": {"HSE06": 2.22, "r2SCAN": 1.74, "r2SCAN_in_the_large_cell": 1.74}, "below_conduction_band_in_HSE06_eV": 0.98}]}}, "states": [{"method": "HSE06", "charge": 2, "stable_for_fermi_levels_eV": null, "net_spin_μB": 2, "structure": "One N lies between the sites, with 1 N at 1.23 Å and 2 Ga at 2.10 to 2.11 Å. One N lies between the sites, with 1 N at 1.23 Å and 2 Ga at 2.10 to 2.11 Å. One Zn lies on a 4-fold site of Ga, with 4 N at 1.98 to 2.02 Å. A 4-fold site of N is empty, 1.06 Å from the N, 2.25 Å from the N and 4.93 Å from the Zn. A 4-fold site of N is empty, 2.25 Å from the N, 1.07 Å from the N and 3.74 Å from the Zn. A 4-fold site of Ga is empty, 1.67 Å from the N, 1.67 Å from the N and 3.20 Å from the Zn. Its largest moments, in μB, are 0.86 on N and 0.86 on N.", "energy_eV": {"HSE06": 4256.986}, "of_which_Kumagai_Oba_correction_eV": 0.306}, {"method": "HSE06", "charge": 1, "stable_for_fermi_levels_eV": [0.0, 1.1], "net_spin_μB": 1, "structure": "One N lies between the sites, with 1 N at 1.23 Å and 2 Ga at 2.08 to 2.10 Å. One N lies between the sites, with 1 N at 1.23 Å and 2 Ga at 2.08 to 2.10 Å. One Zn lies 0.32 Å from a 4-fold site of Ga, with 3 N at 1.94 to 1.95 Å. A 4-fold site of N is empty, 1.08 Å from the N, 2.26 Å from the N and 2.26 Å from the Zn. A 4-fold site of N is empty, 2.26 Å from the N, 1.08 Å from the N and 5.19 Å from the Zn. A 4-fold site of Ga is empty, 1.70 Å from the N, 1.70 Å from the N and 3.44 Å from the Zn. Its largest moments, in μB, are 0.85 on N.", "energy_eV": {"HSE06": 4256.636}, "of_which_Kumagai_Oba_correction_eV": -0.006, "nearest_atoms": ["N -0.04 -0.58 -0.43", "N 1.19 -0.57 -0.43", "Zn -2.86 0.86 0.63", "N -2.61 0.70 2.54", "N -2.60 2.61 -0.17", "N -4.24 -0.25 -0.16", "N 0.58 0.72 2.51", "Ga 2.08 -0.18 -2.27", "Ga -0.95 -0.18 -2.26", "Ga -0.94 -2.19 0.56", "Ga 2.07 -2.21 0.55", "N 0.58 2.78 -0.24", "Ga 4.05 0.90 0.64", "N 0.57 -3.16 -0.14"], "next_state_found": {"method": "HSE06", "higher_by_eV": {"HSE06": 0.5}, "net_spin_μB": 1, "structure": "One N lies between the sites, with 1 N at 1.23 Å and 2 Ga at 2.05 to 2.09 Å. One N lies between the sites, with 1 N at 1.23 Å, 1 Ga at 2.07 Å and 1 Zn at 2.15 Å. One Zn lies on a 4-fold site of Ga, with 4 N at 1.98 to 2.15 Å. A 4-fold site of N is empty, 2.31 Å from the N, 1.11 Å from the N and 2.09 Å from the Zn. A 4-fold site of Ga is empty, 1.71 Å from the N, 1.63 Å from the N and 3.27 Å from the Zn. A 4-fold site of N is empty, 1.02 Å from the N, 2.19 Å from the N and 3.75 Å from the Zn. Its largest moments, in μB, are 0.84 on N."}}, {"method": "HSE06", "charge": 0, "stable_for_fermi_levels_eV": [1.1, 1.46], "net_spin_μB": 0, "structure": "One N lies between the sites, with 1 N at 1.23 Å and 2 Ga at 2.08 to 2.09 Å. One N lies between the sites, with 1 N at 1.23 Å and 2 Ga at 2.08 to 2.09 Å. One Zn lies 0.31 Å from a 4-fold site of Ga, with 3 N at 1.93 to 1.96 Å. A 4-fold site of N is empty, 1.09 Å from the N, 2.26 Å from the N and 2.26 Å from the Zn. A 4-fold site of N is empty, 2.26 Å from the N, 1.08 Å from the N and 5.18 Å from the Zn. A 4-fold site of Ga is empty, 1.71 Å from the N, 1.70 Å from the N and 3.42 Å from the Zn.", "energy_eV": {"HSE06": 4257.732}, "of_which_Kumagai_Oba_correction_eV": 0, "nearest_atoms": ["N -0.05 -0.58 -0.43", "N 1.18 -0.58 -0.43", "Zn -2.85 0.88 0.63", "N -2.60 2.62 -0.17", "N -2.61 0.70 2.54", "N -4.24 -0.25 -0.16", "N 0.57 0.69 2.57", "N 0.58 2.65 -0.21", "Ga 2.06 -0.16 -2.26", "Ga -0.94 -0.16 -2.25", "Ga -0.94 -2.19 0.56", "Ga 2.07 -2.20 0.56", "Ga 4.04 0.91 0.64", "N 0.56 -3.16 -0.14"], "next_state_found": {"method": "HSE06", "higher_by_eV": {"HSE06": 0.37}, "net_spin_μB": 0, "structure": "One N lies between the sites, with 2 N at 1.27 to 1.35 Å and 1 Ga at 2.29 Å. One Zn lies on a 4-fold site of Ga, with 3 N at 1.95 to 1.97 Å. A 4-fold site of N is empty, 2.98 Å from the N and 3.82 Å from the Zn. A 4-fold site of Ga is empty, 1.13 Å from the N and 3.33 Å from the Zn. The two empty sites are 1.95 Å apart. Those two atoms are 3.73 Å apart."}}, {"method": "HSE06", "charge": -1, "stable_for_fermi_levels_eV": [1.46, 1.67], "net_spin_μB": 3, "structure": "One Zn lies on a 4-fold site of Ga, with 4 N at 1.97 to 2.04 Å. A 4-fold site of Ga is empty, 3.19 Å from the Zn. Its largest moments, in μB, are 0.84 on N, 0.83 on N, 0.81 on N and 0.20 on N.", "energy_eV": {"HSE06": 4259.196}, "of_which_Kumagai_Oba_correction_eV": 0.329, "nearest_atoms": ["Zn -0.81 0.47 1.29", "N 0.86 -0.50 0.89", "N -0.78 2.37 0.65", "N -2.45 -0.51 0.65", "N 2.47 0.48 -1.94", "N -0.78 0.45 3.33", "N 0.81 -2.54 -2.00", "N -1.00 0.57 -2.01"], "next_state_found": {"method": "HSE06", "higher_by_eV": {"HSE06": 0.03}, "net_spin_μB": 1, "structure": "One Zn lies on a 4-fold site of Ga, with 4 N at 1.98 to 2.04 Å. A 4-fold site of Ga is empty, 3.20 Å from the Zn. Its largest moments, in μB, are -0.85 on N, 0.85 on N and 0.84 on N. With opposed moments it may be a broken-symmetry stand-in, in which case the true spin state and the gaps to other spins may differ."}}, {"method": "HSE06", "charge": -2, "stable_for_fermi_levels_eV": [1.67, 2.2], "net_spin_μB": 2, "structure": "One Zn lies on a 4-fold site of Ga, with 4 N at 1.97 to 2.04 Å. A 4-fold site of Ga is empty, 3.19 Å from the Zn. Its largest moments, in μB, are 0.85 on N and 0.85 on N.", "energy_eV": {"HSE06": 4260.868}, "of_which_Kumagai_Oba_correction_eV": 0.971, "nearest_atoms": ["Zn -0.81 0.47 1.29", "N 0.86 -0.49 0.91", "N -2.45 -0.51 0.65", "N -0.77 2.38 0.65", "N -0.78 0.45 3.33", "N 0.80 -2.43 -1.95", "N 2.51 0.53 -1.95", "N -1.01 0.58 -2.01"], "next_state_found": {"method": "HSE06", "higher_by_eV": {"HSE06": 0.06}, "net_spin_μB": 2, "structure": "One Zn lies on a 4-fold site of Ga, with 4 N at 1.97 to 2.04 Å. A 4-fold site of Ga is empty, 3.19 Å from the Zn. Its largest moments, in μB, are 0.85 on N and 0.85 on N."}}, {"method": "HSE06", "charge": -3, "stable_for_fermi_levels_eV": [2.2, 3.14], "net_spin_μB": 1, "structure": "One Zn lies on a 4-fold site of Ga, with 4 N at 1.96 to 2.06 Å. A 4-fold site of Ga is empty, 3.18 Å from the Zn. Its largest moments, in μB, are 0.86 on N.", "energy_eV": {"HSE06": 4263.068}, "of_which_Kumagai_Oba_correction_eV": 1.938, "nearest_atoms": ["Zn -1.59 0.03 0.02", "N -0.18 -1.09 -0.76", "N -1.60 1.90 -0.68", "N -1.60 -0.03 2.03", "N -3.24 -0.98 -0.68", "N 3.32 -1.04 -0.71", "N 1.58 1.98 -0.72", "N 1.58 -0.04 2.13"]}, {"method": "HSE06", "charge": -4, "stable_for_fermi_levels_eV": [3.14, 3.2], "net_spin_μB": 0, "structure": "One Zn lies on a 4-fold site of Ga, with 4 N at 1.91 to 2.11 Å. A 4-fold site of Ga is empty, 3.12 Å from the Zn.", "energy_eV": {"HSE06": 4266.208}, "of_which_Kumagai_Oba_correction_eV": 3.286, "nearest_atoms": ["Zn -0.79 0.45 1.27", "N 0.84 -0.48 0.91", "N -2.48 -0.49 0.66", "N -0.81 2.40 0.66", "N -0.84 0.48 3.38", "N 0.79 -2.50 -1.98", "N 2.57 0.57 -1.97", "N -1.00 0.58 -1.98"]}], "search": {"charges_tried": [-6, -5, -4, -3, -2, -1, 0, 1, 2, 3, 4], "r2SCAN_relaxations_in_the_small_cell": 566, "r2SCAN_relaxations_in_the_main_cell": 49, "HSE06_relaxations": 40}, "host_crystal": {"lattice": "relaxed in r²SCAN", "primitive_cell_Å": ["3.1830 0.0000 0.0000", "-1.5915 2.7566 0.0000", "0.0000 0.0000 5.1833"], "atoms_Å": ["Ga 0.0000 1.8377 0.0001", "Ga 1.5915 0.9189 2.5917", "N 0.0000 1.8377 1.9530", "N 1.5915 0.9189 4.5447"], "static_permittivity_in_r2SCAN_xx_yy_zz": [9.6, 9.6, 10.6], "supercells": {"small": {"atoms": 72, "nearest_image_Å": 9.9}, "main": {"atoms": 156, "nearest_image_Å": 12.6, "matrix": [[3, -1, 1], [-2, -3, 2], [1, -2, -2]], "k_point": [0.23, 0.27, 0.25]}, "large": {"atoms": 312, "nearest_image_Å": 16.4}}}, "notes_on_the_results": {"notes_with_values_in_HSE06_unless_they_name_another_method": ["Zn_Ga–v_Ga(+1) is metastable: in r²SCAN the same atoms are 0.28 eV lower as another defect, which isn't counted and wasn't itself searched. There: One N lies 0.63 Å from a 4-fold site of Ga, with 2 N at 1.45 to 1.47 Å. One Zn lies 0.30 Å from a 4-fold site of Ga, with 3 N at 1.93 to 1.95 Å. A 4-fold site of N is empty, 1.96 Å from the N and 2.24 Å from the Zn. Those two atoms are 3.60 Å apart. Its largest moments, in μB, are 0.63 on N.", "Zn_Ga–v_Ga(+1) has more of the host's atoms off their sites than at -4, so its further carriers may be held by the rearranged host as much as by the defect.", "Zn_Ga–v_Ga(0) is metastable: in r²SCAN the same atoms are 0.14 eV lower as another defect, which isn't counted and wasn't itself searched. There: One Zn lies on a 4-fold site of Ga, with 4 N at 1.95 to 2.33 Å. One N lies 0.52 Å from a 4-fold site of Ga, with 1 N at 1.16 Å. A 4-fold site of N is empty, 5.13 Å from the Zn and 2.06 Å from the N. Those two atoms are 3.09 Å apart.", "Zn_Ga–v_Ga(0) has more of the host's atoms off their sites than at -4, so its further carriers may be held by the rearranged host as much as by the defect.", "Zn_Ga–v_Ga(-1) has another spin within 0.1 eV, so its spin is undecided.", "Zn_Ga–v_Ga(-4) has a charge correction of 3.3 eV, so its energy is less sure.", "In r²SCAN, at some Fermi levels, the atoms of Zn_Ga–v_Ga are lower as another defect of charge +2, which isn't counted. There: One N lies 0.50 Å from a 4-fold site of Ga, with 1 N at 1.17 Å. One Zn lies 0.32 Å from a 4-fold site of Ga, with 3 N at 1.93 to 1.94 Å. A 4-fold site of N is empty, 1.99 Å from the N and 2.27 Å from the Zn. Those two atoms are 3.13 Å apart.", "Zn_Ga–v_Ga(+2) has a state in which atoms of the host have joined or left their sites to take the further holes, which isn't counted. It would lie under the less positive charges for a Fermi level below 0.74 eV.", "v_Ga(+1) has another spin within 0.1 eV, so its spin is undecided.", "v_Ga(0) has another spin within 0.1 eV, so its spin is undecided.", "v_Ga(+2) has a state in which atoms of the host have joined or left their sites to take the further holes, which isn't counted. It would lie under the less positive charges for a Fermi level below 0.34 eV.", "v_Ga(+3) has a state in which atoms of the host have joined or left their sites to take the further holes, which isn't counted. It would lie under the less positive charges for a Fermi level below 0.28 eV."]}, "run_times": ["search of many r²SCAN relaxations, four at a time, in the small cell, 16 runs (71 to 72 atoms): 475 to 2,579 s each on 16 vCPUs (AMD EPYC, Intel Xeon).", "r²SCAN relaxation, in the main cell, 54 runs: 49 to 519 s each on 8 vCPUs (AMD EPYC, Intel Xeon).", "HSE06 band edges, in the primitive cell (4 atoms): 11 s on 32 vCPUs (AMD EPYC).", "r²SCAN band edges, in the primitive cell, 2 runs (4 atoms): 6 to 9 s each on 32 vCPUs (AMD EPYC).", "HSE06 relaxation, in the main cell, 41 runs: 6 to 19 s each on one H100.", "r²SCAN relaxation, in the large cell: 58 s on 32 vCPUs (AMD EPYC).", "r²SCAN relaxation, in the large cell, 6 runs: 6 to 11 s each on one H100."]}